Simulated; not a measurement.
{"material": "amorphous SiO₂/largely crystalline HfO₂ with an oxide layer of 75% Al and 25% Ba", "family": "dipole layers between amorphous silica and largely crystalline hafnia", "design": {"dopant": "Ba", "codopant": "Al", "share": 75}, "added_cations_1e14_per_cm2": {"Al": 5.44, "Ba": 1.81}, "method": "Learned potentials made this structure. NEP89 quenched the two films, and PET-MAD relaxed them, and then, with every mass set to 25 u, melted the middle of the stack at 5000 K, held it at 3200 K for 4.5 ps, cooled it to 1400 K in 9 ps and then to 100 K, and relaxed it. r²SCAN at 500 eV (PAW, Γ point, dipole correction) then relaxed it for up to 12 steps, towards 0.12 eV/Å. Atoms tagged 0 stayed where the potentials put them, and those tagged 2 moved as one body. The undoped stacks' and crystalline oxides' values were calculated beforehand in the DFT code, with the same PAW files. A threshold shift is the vacuum step of a blank, which is the same stack with a layer of HfO₂, less this stack's.", "check_against_measurements": "This method missed its check: for six elements, differences between mean shifts were 0.32 V off, where 0.25 was allowed and predicting no change gives 0.44. That supports a large change's direction, and not its size. The other quantities are unchecked. Measured with Al alone, in other stacks: +40 mV for each 10¹⁴/cm² (Suarez-Segovia et al., IEEE Electron Device Letters), and +0.12 V for 0.56 nm of its oxide (Zheng et al., IEEE Transactions on Electron Devices, 2022). No measured shift was compared for Ba.", "limits": "There is no silicon channel, gate metal or fixed charge, and the layer was put at the interface by hand. The potentials have no explicit long-range electrostatics. PET-MAD's energies favour large dipoles more than r²SCAN's do, so it probably exaggerates differences between layers. The slab's free faces can set its gap. The melt's height is fixed by an assumed volume for each oxide, which the added thickness mostly repeats.", "note": "This is one small glass. Its step scatters from glass to glass by 0.6 to 1.2 V, depending on the layer, so only the mean of many is a prediction. A state's shares are as the DFT code divides it among the atoms, and another division would give other shares.", "zero_of_the_shifts": "The blank only adds HfO₂ to HfO₂, which should shift nothing, yet its vacuum step lies 0.26 ± 0.05 V from that of the stack with no layer, for an unknown cause. So the zero of these shifts is unsure by about that much, and those from the blank were mostly more negative than the measured ones.", "threshold_shift_of_all_cells_V": {"mean": -0.43, "standard_error": 0.08, "cells": 127, "mean_from_the_stack_with_no_layer": -0.165}, "r2SCAN": {"vacuum_step_hafnia_less_silica_eV": -2.087, "slab_gap_eV": 3.831, "highest_filled_state_shares": {"O": 0.96, "Si": 0.03, "Hf": 0.0, "Al": 0.01, "Ba": 0.0}, "lowest_empty_state_shares": {"O": 0.39, "Si": 0.0, "Hf": 0.6, "Al": 0.0, "Ba": 0.0}, "threshold_shift_V": 0.659, "largest_force_left_eV_per_angstrom": 0.084, "dopants": {"Al": {"effective_coordination_number": 4.08, "oxygen_bond_angstrom": 1.774, "share_of_its_oxygens_on_Si": 0.4, "share_of_its_oxygens_on_Hf": 0.6}, "Ba": {"effective_coordination_number": 6.7, "oxygen_bond_angstrom": 2.756, "share_of_its_oxygens_on_Si": 0.62, "share_of_its_oxygens_on_Hf": 0.54}}, "Si_O_Si_bridges": 41, "oxygens_on_one_Si": 14, "O_O_bonds": 0}, "structure_from_the_learned_potentials": {"cell_angstrom": [10.5, 10.5, 29.0], "elements": "O Si Si Si O O O Si O O O Si Si O Si O Si Si Si O Si O O Si O O O Si Si O O O O O Si O O Si O O Si O O O O Si O O Si O O O O Si O Si O O O Si Si O O Si O O O O O O O O O O O O O O O Hf O O O Hf O O O Hf O O Hf O Hf O O O O Hf O O O Hf O O Hf O O Hf Hf Hf O O O Hf O Hf O O O O O Hf Hf Hf Hf O O O Hf Hf O O Hf O O O Hf Hf Hf O Hf O O O O O Al O O O O O Ba Al Al O O Al Al Al Ba O O", "tags": "0011110000011011100100011010011000111010011111001101010011111000110111101221211111121212122121112112222112212112212122121212211112221222112122211111111111111111111", "positions_angstrom": [[3.377, 3.662, 6.038], [4.443, 4.417, 7.022], [7.271, 6.742, 9.152], [4.675, 9.792, 15.329], [7.787, 1.774, 12.416], [4.268, 5.751, 13.515], [4.053, 10.207, 8.487], [3.452, 9.07, 7.484], [10.32, 10.194, 5.852], [0.429, 7.787, 7.135], [9.6, 4.135, 7.349], [3.54, 9.939, 12.68], [4.834, 0.237, 9.829], [0.727, 4.237, 5.394], [1.208, 3.295, 13.7], [4.799, 1.867, 9.83], [1.358, 6.775, 11.387], [1.226, 7.245, 8.483], [0.24, 4.218, 8.468], [2.584, 3.95, 13.166], [5.361, 7.169, 6.966], [0.87, 9.965, 8.306], [9.397, 2.346, 5.361], [10.202, 6.71, 13.085], [0.676, 1.2, 10.226], [4.699, 8.564, 6.58], [9.008, 10.474, 9.461], [9.644, 3.925, 5.762], [10.428, 0.563, 8.982], [2.788, 6.025, 11.333], [10.12, 6.903, 14.657], [4.219, 6.012, 6.899], [7.773, 5.666, 7.994], [6.551, 6.678, 5.974], [0.883, 2.701, 10.78], [7.326, 4.733, 12.85], [10.366, 3.65, 9.91], [0.819, 9.331, 6.806], [0.334, 4.339, 14.578], [2.749, 7.837, 8.321], [1.814, 3.294, 6.241], [8.007, 9.722, 11.743], [4.527, 0.024, 13.893], [2.075, 10.42, 13.009], [6.396, 7.254, 12.811], [3.54, 4.945, 12.338], [6.019, 4.172, 6.629], [0.948, 5.666, 8.579], [8.348, 0.32, 12.9], [0.93, 7.778, 12.634], [9.992, 1.498, 7.728], [0.348, 5.606, 12.009], [1.41, 1.772, 5.83], [3.969, 3.248, 9.994], [2.364, 9.515, 6.356], [7.235, 5.285, 6.484], [3.613, 8.332, 12.823], [2.416, 3.067, 10.419], [0.925, 7.6, 10.055], [7.84, 9.609, 10.141], [7.364, 6.178, 12.125], [4.112, 3.984, 8.547], [5.928, 7.349, 8.494], [10.37, 1.303, 6.147], [7.093, 5.93, 10.536], [1.388, 2.034, 14.675], [1.483, 3.366, 7.839], [5.033, 8.216, 15.09], [4.109, 10.324, 11.211], [6.361, 10.178, 9.752], [4.531, 4.096, 11.305], [8.346, 4.826, 5.368], [8.578, 9.205, 19.616], [3.419, 5.278, 21.822], [10.418, 0.026, 21.819], [8.688, 1.36, 19.851], [6.918, 7.805, 21.631], [6.53, 2.223, 17.531], [0.003, 1.447, 17.943], [3.52, 7.988, 19.384], [5.371, 9.06, 18.965], [8.368, 10.311, 17.156], [5.147, 6.596, 19.711], [10.419, 3.804, 23.207], [1.658, 1.538, 20.039], [8.667, 2.51, 23.579], [6.856, 4.63, 18.402], [1.668, 1.14, 22.101], [0.904, 10.087, 15.747], [5.167, 7.762, 23.587], [3.419, 3.802, 23.204], [0.35, 9.592, 18.591], [5.17, 1.139, 22.101], [1.66, 6.906, 19.996], [10.412, 6.762, 18.028], [5.107, 3.82, 19.798], [3.417, 2.551, 21.618], [7.557, 1.048, 15.915], [5.224, 1.3, 19.846], [1.672, 4.95, 23.638], [3.418, 0.024, 21.816], [8.668, 6.396, 22.119], [1.668, 2.51, 23.572], [8.406, 5.04, 16.237], [1.62, 5.533, 18.386], [8.669, 10.206, 23.635], [10.419, 5.28, 21.826], [6.984, 7.983, 19.461], [10.417, 9.059, 23.214], [10.276, 7.999, 19.588], [2.857, 7.085, 17.776], [5.168, 2.508, 23.573], [10.411, 2.555, 21.62], [6.892, 2.856, 19.507], [5.169, 4.949, 23.637], [8.745, 5.49, 18.254], [10.409, 7.806, 21.632], [8.666, 7.763, 23.593], [9.865, 0.303, 13.353], [6.917, 2.553, 21.619], [5.244, 5.22, 16.664], [8.668, 1.143, 22.104], [4.701, 0.317, 18.122], [5.17, 6.391, 22.115], [6.92, 3.802, 23.207], [8.673, 6.631, 20.037], [2.979, 9.814, 18.855], [6.372, 2.787, 14.724], [1.632, 0.265, 17.458], [3.418, 9.058, 23.21], [6.92, 5.278, 21.823], [1.67, 10.205, 23.632], [10.472, 2.727, 19.483], [5.167, 10.205, 23.633], [1.666, 7.763, 23.586], [8.67, 4.951, 23.639], [6.641, 3.988, 16.32], [3.25, 2.9, 19.545], [6.918, 9.057, 23.213], [1.491, 4.089, 19.818], [1.668, 6.392, 22.115], [6.919, 0.025, 21.819], [3.416, 7.803, 21.63], [7.526, 7.137, 17.815], [3.435, 9.947, 16.385], [8.834, 2.529, 15.829], [4.861, 7.37, 13.517], [5.766, 10.498, 16.332], [8.793, 3.892, 19.58], [0.481, 2.788, 12.32], [8.094, 8.089, 9.565], [3.352, 4.55, 18.267], [2.002, 7.717, 15.191], [9.853, 3.927, 15.932], [7.05, 3.095, 13.164], [7.535, 10.406, 14.275], [0.078, 4.256, 17.579], [0.884, 0.439, 14.161], [9.276, 0.12, 18.61], [5.059, 5.162, 18.489], [7.897, 7.949, 15.341], [8.755, 6.944, 12.432], [3.22, 1.717, 17.867]]}, "structure_after_r2SCAN": {"cell_angstrom": [10.5, 10.5, 29.0], "elements": "O Si Si Si O O O Si O O O Si Si O Si O Si Si Si O Si O O Si O O O Si Si O O O O O Si O O Si O O Si O O O O Si O O Si O O O O Si O Si O O O Si Si O O Si O O O O O O O O O O O O O O O Hf O O O Hf O O O Hf O O Hf O Hf O O O O Hf O O O Hf O O Hf O O Hf Hf Hf O O O Hf O Hf O O O O O Hf Hf Hf Hf O O O Hf Hf O O Hf O O O Hf Hf Hf O Hf O O O O O Al O O O O O Ba Al Al O O Al Al Al Ba O O", "tags": "0011110000011011100100011010011000111010011111001101010011111000110111101221211111121212122121112112222112212112212122121212211112221222112122211111111111111111111", "positions_angstrom": [[3.377, 3.662, 6.038], [4.443, 4.417, 7.022], [7.286, 6.76, 9.115], [4.558, 9.903, 15.125], [7.743, 1.851, 12.174], [4.329, 5.785, 13.443], [4.053, 10.207, 8.487], [3.452, 9.07, 7.484], [10.32, 10.194, 5.852], [0.429, 7.787, 7.135], [9.6, 4.135, 7.349], [3.466, 9.93, 12.502], [4.881, 0.257, 9.752], [0.727, 4.237, 5.394], [1.339, 3.177, 13.722], [4.865, 1.88, 9.797], [1.352, 6.695, 11.348], [1.226, 7.245, 8.483], [0.24, 4.218, 8.468], [2.729, 3.848, 13.216], [5.361, 7.169, 6.966], [0.87, 9.965, 8.306], [9.397, 2.346, 5.361], [10.197, 6.634, 13.016], [0.71, 1.199, 10.206], [4.699, 8.564, 6.58], [9.021, 10.497, 9.481], [9.644, 3.925, 5.762], [10.428, 0.563, 8.982], [2.766, 5.919, 11.334], [10.108, 6.703, 14.594], [4.219, 6.012, 6.899], [7.773, 5.666, 7.994], [6.551, 6.678, 5.974], [0.935, 2.687, 10.765], [7.428, 4.811, 12.813], [10.402, 3.639, 9.92], [0.819, 9.331, 6.806], [0.504, 4.248, 14.586], [2.749, 7.837, 8.321], [1.814, 3.294, 6.241], [7.848, 9.711, 11.648], [4.381, 0.119, 13.698], [1.966, 10.368, 12.732], [6.438, 7.311, 12.784], [3.594, 4.894, 12.335], [6.019, 4.172, 6.629], [0.948, 5.666, 8.579], [8.219, 0.385, 12.707], [0.945, 7.682, 12.614], [9.992, 1.498, 7.728], [0.292, 5.542, 11.919], [1.41, 1.772, 5.83], [4.017, 3.241, 9.981], [2.364, 9.515, 6.356], [7.235, 5.285, 6.484], [3.599, 8.331, 12.703], [2.473, 3.049, 10.423], [0.94, 7.586, 10.06], [7.823, 9.608, 10.04], [7.408, 6.253, 12.084], [4.112, 3.984, 8.547], [5.928, 7.349, 8.494], [10.37, 1.303, 6.147], [7.11, 5.98, 10.514], [1.435, 1.834, 14.622], [1.483, 3.366, 7.839], [5.038, 8.358, 14.949], [4.146, 10.298, 11.098], [6.386, 10.196, 9.578], [4.6, 4.073, 11.297], [8.346, 4.826, 5.368], [8.31, 9.332, 19.284], [3.144, 5.409, 21.487], [10.142, 0.158, 21.484], [8.453, 1.484, 19.523], [6.642, 7.936, 21.297], [6.444, 2.498, 17.186], [-0.243, 1.559, 17.593], [3.254, 8.098, 19.097], [5.089, 9.173, 18.704], [8.151, 10.456, 16.837], [4.869, 6.712, 19.418], [10.143, 3.935, 22.873], [1.375, 1.66, 19.712], [8.391, 2.641, 23.244], [6.557, 4.852, 18.094], [1.393, 1.272, 21.766], [0.672, 9.932, 15.45], [4.892, 7.894, 23.252], [3.144, 3.934, 22.869], [0.089, 9.717, 18.275], [4.894, 1.271, 21.767], [1.378, 7.025, 19.678], [10.149, 6.869, 17.711], [4.824, 3.96, 19.467], [3.141, 2.683, 21.283], [7.363, 1.263, 15.644], [4.94, 1.448, 19.505], [1.397, 5.082, 23.303], [3.143, 0.156, 21.481], [8.393, 6.527, 21.784], [1.392, 2.641, 23.237], [8.175, 5.09, 15.937], [1.342, 5.615, 18.101], [8.393, 10.338, 23.3], [10.144, 5.411, 21.491], [6.73, 8.102, 19.118], [10.142, 9.191, 22.879], [10.01, 8.122, 19.249], [2.651, 7.13, 17.523], [4.893, 2.64, 23.239], [10.135, 2.686, 21.286], [6.624, 3.051, 19.174], [4.893, 5.08, 23.302], [8.471, 5.605, 17.937], [10.134, 7.938, 21.298], [8.39, 7.895, 23.259], [9.737, 0.27, 13.147], [6.642, 2.684, 21.284], [4.904, 5.393, 16.369], [8.392, 1.274, 21.769], [4.384, 0.393, 17.852], [4.895, 6.523, 21.78], [6.644, 3.933, 22.872], [8.398, 6.762, 19.706], [2.67, 9.898, 18.523], [6.172, 2.898, 14.442], [1.365, 0.352, 17.058], [3.143, 9.19, 22.876], [6.645, 5.41, 21.489], [1.394, 10.336, 23.298], [10.196, 2.847, 19.137], [4.892, 10.336, 23.298], [1.39, 7.895, 23.251], [8.395, 5.082, 23.304], [6.329, 4.218, 15.969], [2.979, 2.995, 19.206], [6.643, 9.189, 22.878], [1.226, 4.208, 19.534], [1.393, 6.524, 21.781], [6.644, 0.156, 21.484], [3.141, 7.934, 21.295], [7.306, 7.296, 17.467], [3.246, 9.974, 16.1], [8.739, 2.608, 15.282], [4.879, 7.43, 13.426], [5.531, 10.752, 16.13], [8.5, 4.026, 19.285], [0.598, 2.737, 12.328], [8.131, 8.105, 9.468], [3.058, 4.614, 17.93], [2.037, 7.662, 15.024], [9.663, 4.027, 15.637], [7.062, 3.17, 12.981], [7.343, 10.56, 14.058], [-0.229, 4.333, 17.349], [0.779, 0.349, 13.898], [9.037, 0.242, 18.298], [4.746, 5.305, 18.18], [8.051, 8.218, 15.118], [8.794, 7.047, 12.355], [2.94, 1.803, 17.542]]}, "run_times": ["melt and quench of 2 cells with the learned potential PET-MAD, 64 runs (163 atoms): 2,420 to 5,878 s each on 4 vCPUs (AMD EPYC, Intel Xeon).", "r²SCAN relaxation, 127 runs (163 atoms): 106 to 1,000 s each on 16 vCPUs (AMD EPYC, Intel Xeon).", "HSE06 single point, 4 runs (163 atoms): 404 to 1,352 s each on 16 vCPUs (AMD EPYC, Intel Xeon)."]}